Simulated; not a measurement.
{"formula": "InSiSe3", "space_group": "P-31m", "property": "point defect", "of": {"defect": "Se vacancy"}, "method": {"name": "DD-RSH-CAM supercell at one k-point, with the atoms held where r²SCAN+rVV10 left them after a search in PBEsol, and corrected for its size", "program": "VASP 6.6.1, with our DFT code for the band gap and the permittivities, and pydefect 0.10.1 for the correction", "known_error": "Seven anion vacancies' levels were 0.2 eV from measured ones on average."}, "notes": ["Charges from +2 to −2 were calculated, in a supercell of 60 atoms whose images lie 11.3 Å apart. There, at one mean-value k-point, away from Γ, VASP relaxed 15 defect structures with PBEsol, and then, with r²SCAN+rVV10, the best at each charge that the defect held. A relaxation stops, often at its first step in the second functional, once it is predicted to gain under 4 meV more in the first or 8 meV in the second, and that gain is counted. One that runs out of steps may have up to 50 meV left. The size correction (after Kumagai and Oba) uses a static permittivity of 6.4 to 16.7 by axis.", "The remaining notes are on the crystal's structure and ground state.", "The gap in r²SCAN+rVV10 is typically 20 to 30% too narrow, by our tests."], "structure": {"cell": {"a": 6.519, "c": 6.788}, "sites": [["In", "2c", "1/3", "2/3", 0], ["Si", "2e", 0, 0, 0.1677], ["Se", "6k", 0.3362, 0, 0.2608]], "relaxed_in": "r²SCAN+rVV10", "starting_structure": "a calculated one, made by putting other elements into a structure from the Materials Project or the Crystallography Open Database and relaxing it with the learned potential PET-OMat"}, "values": {"host_band_gap_eV": 1.91, "stable_charges": [2, 1, 0], "transition_levels": [{"charges": "+2/+1", "above_valence_band_eV": 0.61, "below_conduction_band_eV": 1.3}, {"charges": "+1/0", "above_valence_band_eV": 0.91, "below_conduction_band_eV": 1.0}]}, "ground_state": {"method": "r²SCAN+rVV10", "program": "our DFT code", "energy_above_hull_meV_per_atom": 0, "magnetic_order": "none"}, "notes_on_the_results": {"notes": ["VASP then ran DD-RSH-CAM on five of the defect's structures and on the perfect cell, with the atoms held. Those are the states that were stable in r²SCAN or might become so, and the hybrid hasn't tested any other charge. The valence-band top is the perfect cell's highest level, moved by r²SCAN's step from its k-point to the true top, and the gap of 1.9 eV is DD-RSH-CAM's by our DFT code. DD-RSH-CAM's share of exact exchange falls from 100% at short range to 13% at long range, which is the inverse of the crystal's electronic permittivity, and is half way between at 0.4 Å.", "As the Fermi level rises through the gap, the defect's charge goes from +2 to +1, then 0. (+2/+1) lies 0.61 eV above the valence-band top and 1.30 eV below the conduction-band bottom. (+1/0) lies 0.91 eV above the valence-band top and 1.00 eV below the conduction-band bottom. No negative state was found to be stable in the gap (though the crossing (0/−1) lies only 0.22 eV inside the conduction band).", "Counting from the valence-band top, the study from r²SCAN+rVV10's energies, in HSE06's gap of 1.6 eV, has (+2/+1) at 0.37 eV; (+1/0) at 0.69 eV. That puts (+2/+1) 1.27 eV and (+1/0) 0.95 eV below HSE06's conduction-band bottom.", "At a charge of 0, its nearest Si (at first 2.28 Å away) moves about 0.35 Å inwards. At a charge of +1, with one unpaired electron and 47% of the atoms' spin on one Si, its nearest Si (at first 2.28 Å away) moves by under 0.05 Å on average. At a charge of +2, its nearest Si (at first 2.28 Å away) moves about 0.5 Å outwards."]}, "run_times": {"this_property": ["Our DFT code, r²SCAN DFPT permittivity and Born charges with their ground state (10 atoms, 4×4×4 k-mesh, 6×6×6 k-mesh for the density and further k-points of its own for the field's response): 51 s on 16 vCPUs (AMD EPYC).", "Our DFT code, RPA@r²SCAN dielectric matrix at one q-point with its ground state (10 atoms, 3 k-points, 1,042 empty bands, 150 eV screening cutoff): 19 s on 16 vCPUs (AMD EPYC).", "Our DFT code, DD-RSH-CAM single point (10 atoms, 4×4×4 k-mesh): 39 s on 16 vCPUs (AMD EPYC).", "Our DFT code, DD-RSH-CAM's screened stand-in single point with band energies (10 atoms, 4×4×4 k-mesh, bands at 3 k-points): 86 s on 16 vCPUs (AMD EPYC).", "Our DFT code, r²SCAN single point, 2 runs (10 atoms): 7 s (4×4×4 k-mesh) and 15 s (192 k-points) on 4 vCPUs (Intel Xeon).", "Our DFT code, r²SCAN single point with band energies, 4 runs (10 atoms): from 7 s (4×4×4 k-mesh, bands at 15 k-points) to 13 s (4×4×4 k-mesh, bands at 55 k-points) on 4 vCPUs, summing to 40 s.", "Our DFT code, HSE06 single point with band energies (10 atoms, 4×4×4 k-mesh, bands at 3 k-points): 64 s on 16 vCPUs (AMD EPYC).", "Our DFT code, r²SCAN DFPT Γ-point phonons, permittivity and Born charges with their ground state (10 atoms, 4×4×4 k-mesh, 6×6×6 k-mesh for the density and further k-points of its own for the field's response): 80 s on 16 vCPUs (AMD EPYC).", "pydefect, finite-size charge corrections, 20 runs: 2 to 3 s each on 4 vCPUs, summing to 45 s.", "Its runs, timed or not, include those on the perfect crystal, and the semilocal search for the defect's structures."]}}